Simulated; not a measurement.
{"material": "amorphous SiO₂/largely crystalline HfO₂ with an oxide layer of 50% Al and 50% Ce, at 10.9×10¹⁴ cations/cm²", "family": "thinner and thicker dipole layers between amorphous silica and largely crystalline hafnia", "design": {"dopant": "Al", "codopant": "Ce", "share": 50, "cations": 12}, "added_cations_1e14_per_cm2": {"Al": 5.44, "Ce": 5.44}, "method": "Learned potentials made this structure. NEP89 quenched the two films, and PET-MAD relaxed them, and then, with every mass set to 25 u, melted the middle of the stack at 5000 K, held it at 3200 K for 4.5 ps, cooled it to 1400 K in 9 ps and then to 100 K, and relaxed it. r²SCAN at 500 eV (PAW, Γ point, dipole correction) then relaxed it for up to 12 steps, towards 0.12 eV/Å. Atoms tagged 0 stayed where the potentials put them, and those tagged 2 moved as one body. The undoped stacks' and crystalline oxides' values were calculated beforehand in the DFT code, with the same PAW files. A threshold shift is the vacuum step of a blank, which is the same stack with a layer of HfO₂, less this stack's. The blank's layer has as many cations as this one. What HSE06 adds to the blank is taken from a blank with eight. No cell was tested for whether bonds still join the silica to the hafnia.", "check_against_measurements": "At this dose the method failed its check. With La, Al and Y, mean shifts from the blank were 0.37 V off, where predicting no shift gives 0.29, though the three came out in the measured order. From the stack with no layer, which wasn't the check's zero, they were 0.20 V off. The measured values were interpolated or scaled from other doses, and the other elements and quantities are unchecked at this one. Measured with Al alone, in other stacks: +40 mV for each 10¹⁴/cm² (Suarez-Segovia et al., IEEE Electron Device Letters), and +0.12 V for 0.56 nm of its oxide (Zheng et al., IEEE Transactions on Electron Devices, 2022). No measured shift was compared for Ce.", "limits": "There is no silicon channel, gate metal or fixed charge, and the layer was put at the interface by hand. The potentials have no explicit long-range electrostatics. PET-MAD's energies favour large dipoles more than r²SCAN's do, so it probably exaggerates differences between layers. The slab's free faces can set its gap. The melt's height is fixed by an assumed volume for each oxide, which the added thickness mostly repeats.", "note": "This is one small glass. Its step scatters from glass to glass by 0.6 to 1.2 V, depending on the layer, so only the mean of many is a prediction. A state's shares are as the DFT code divides it among the atoms, and another division would give other shares.", "zero_of_the_shifts": "The blank only adds HfO₂ to HfO₂, which should shift nothing, yet its vacuum step lies 0.41 ± 0.05 V from that of the stack with no layer, for an unknown cause. So the zero of these shifts is unsure by about that much, and those from the blank were mostly more negative than the measured ones.", "threshold_shift_of_all_cells_V": {"mean": -0.475, "standard_error": 0.065, "cells": 122, "mean_from_the_stack_with_no_layer": -0.058}, "r2SCAN": {"vacuum_step_hafnia_less_silica_eV": -2.224, "slab_gap_eV": 0.806, "highest_filled_state_shares": {"O": 0.95, "Si": 0.03, "Hf": 0.0, "Al": 0.01, "Ce": 0.0}, "lowest_empty_state_shares": {"O": 0.03, "Si": 0.0, "Hf": 0.0, "Al": 0.0, "Ce": 0.97}, "threshold_shift_V": 0.365, "largest_force_left_eV_per_angstrom": 1.762, "dopants": {"Al": {"effective_coordination_number": 4.23, "oxygen_bond_angstrom": 1.799, "share_of_its_oxygens_on_Si": 0.45, "share_of_its_oxygens_on_Hf": 0.32}, "Ce": {"effective_coordination_number": 4.47, "oxygen_bond_angstrom": 2.22, "share_of_its_oxygens_on_Si": 0.46, "share_of_its_oxygens_on_Hf": 0.27}}, "Si_O_Si_bridges": 38, "oxygens_on_one_Si": 20, "O_O_bonds": 0}, "structure_from_the_learned_potentials": {"cell_angstrom": [10.5, 10.5, 30.0], "elements": "O Si O O O O Si O O O Si O O Si O O Si Si Si O O Si O O O Si Si O Si O O O Si O O Si Si O O Si O Si O Si O O O O Si Si O O Si O O Si O O Si O O O O O O O Si O O O Si O O O Hf O O O O O Hf O O Hf O O Hf O O O Hf O O O Hf O O O Hf O Hf O O O O O O O O O O O Hf O O Hf Hf Hf O O Hf O O Hf Hf Hf Hf Hf Hf Hf O O O Hf Hf Hf O O O O O O Hf O O Al O O O Ce O O O O O O O Al Al Al Al Al O O Ce O Ce O Ce O O Ce O O O Ce O", "tags": "010010001011001101110100101100110100100110001000000100100001011101101111112212221112112212212112212111222112122222112122222121222111111121111212111111111111111111111111111111111", "positions_angstrom": [[7.891, 5.193, 6.291], [3.066, 5.009, 11.737], [6.822, 0.282, 8.02], [1.609, 0.13, 7.971], [1.718, 2.022, 10.171], [0.536, 1.276, 5.849], [8.693, 3.921, 6.955], [8.406, 7.182, 7.992], [3.762, 9.037, 11.932], [0.491, 7.145, 7.884], [8.76, 4.969, 9.986], [7.862, 1.662, 9.798], [2.058, 3.404, 5.341], [9.74, 7.282, 8.931], [9.917, 6.113, 10.0], [6.2, 7.335, 11.978], [4.563, 2.6, 8.229], [3.236, 9.392, 10.44], [1.99, 3.308, 17.193], [7.412, 5.825, 10.227], [5.439, 8.671, 7.724], [0.003, 10.111, 10.292], [3.94, 5.146, 5.202], [1.858, 6.798, 5.611], [2.873, 5.715, 10.269], [4.308, 0.776, 5.901], [6.442, 7.111, 10.402], [1.662, 9.966, 10.648], [6.03, 9.64, 8.874], [7.02, 7.79, 5.818], [2.722, 1.866, 17.425], [3.666, 1.614, 12.112], [7.302, 1.797, 8.287], [9.925, 8.706, 9.69], [4.41, 7.724, 5.456], [0.564, 7.515, 6.288], [9.567, 5.841, 15.885], [9.622, 7.086, 5.66], [4.414, 2.258, 5.152], [4.696, 2.554, 11.309], [8.933, 0.406, 16.081], [1.221, 1.483, 8.773], [6.127, 2.892, 8.327], [3.434, 6.524, 5.938], [1.143, 3.181, 15.833], [3.928, 3.719, 7.275], [5.436, 10.142, 5.543], [4.317, 1.161, 7.492], [8.194, 6.815, 6.411], [3.628, 3.622, 5.686], [8.135, 2.38, 7.003], [5.142, 6.658, 9.584], [0.884, 2.815, 6.27], [3.536, 6.479, 7.548], [10.269, 0.83, 9.207], [1.424, 10.497, 6.349], [8.848, 4.271, 8.515], [2.868, 0.084, 5.613], [5.616, 8.594, 6.107], [9.113, 4.003, 11.213], [0.703, 9.109, 6.03], [3.033, 4.565, 17.185], [4.435, 4.111, 11.72], [4.663, 10.083, 9.771], [10.112, 3.799, 6.181], [4.195, 2.519, 9.768], [3.595, 6.712, 9.169], [1.507, 2.741, 7.786], [6.89, 8.623, 9.834], [7.949, 6.105, 15.717], [6.935, 7.352, 15.597], [2.942, 8.153, 9.441], [8.453, 2.099, 13.054], [10.306, 7.224, 16.203], [10.094, 0.74, 23.319], [8.347, 10.123, 23.032], [10.086, 0.987, 21.175], [6.595, 9.801, 24.843], [8.345, 7.4, 22.84], [8.342, 2.15, 22.832], [9.932, 4.916, 19.132], [1.266, 3.682, 18.702], [6.557, 6.773, 20.987], [4.844, 8.654, 24.421], [10.112, 6.199, 21.144], [8.043, 9.223, 19.63], [1.343, 8.656, 24.424], [1.343, 4.877, 23.034], [3.134, 9.882, 17.826], [4.843, 10.124, 23.029], [8.343, 3.401, 24.418], [3.627, 2.408, 14.917], [8.344, 4.875, 23.032], [2.96, 3.587, 20.677], [8.456, 7.54, 20.672], [3.095, 2.109, 24.788], [3.098, 7.36, 24.797], [4.969, 4.259, 19.359], [6.594, 5.989, 23.323], [2.995, 1.092, 21.259], [9.9, 10.299, 19.486], [1.288, 0.822, 19.222], [4.842, 4.876, 23.033], [6.59, 7.361, 24.791], [6.593, 2.109, 24.786], [3.052, 6.227, 21.107], [8.434, 1.212, 19.1], [4.84, 7.401, 22.837], [2.853, 8.772, 20.641], [4.842, 2.15, 22.832], [10.09, 2.108, 24.791], [1.343, 10.125, 23.031], [3.093, 0.74, 23.317], [1.34, 7.403, 22.842], [8.626, 6.504, 19.022], [8.268, 2.551, 20.737], [8.345, 8.653, 24.423], [4.871, 1.034, 15.825], [3.092, 9.802, 24.844], [1.34, 2.152, 22.834], [4.842, 3.401, 24.418], [10.095, 9.8, 24.848], [10.091, 7.358, 24.8], [1.302, 7.468, 20.756], [10.093, 5.991, 23.326], [1.311, 2.355, 20.653], [1.342, 3.403, 24.42], [6.596, 0.738, 23.316], [3.092, 5.991, 23.325], [6.645, 0.177, 19.159], [10.27, 8.754, 20.738], [8.172, 3.923, 19.142], [6.705, 1.034, 21.132], [3.159, 5.044, 19.172], [4.686, 7.554, 20.681], [4.954, 2.787, 20.825], [6.593, 4.549, 24.846], [5.205, 9.301, 19.829], [4.424, 9.798, 15.074], [6.667, 3.624, 21.269], [6.517, 7.598, 17.173], [10.093, 4.548, 24.848], [3.475, 10.472, 19.684], [3.092, 4.549, 24.848], [1.412, 0.359, 15.654], [1.661, 0.273, 17.36], [1.794, 3.981, 11.97], [9.606, 0.103, 11.56], [10.152, 3.523, 20.721], [10.171, 3.742, 13.017], [7.446, 8.615, 14.726], [2.566, 7.518, 16.654], [5.435, 7.051, 14.941], [1.188, 6.564, 18.902], [6.169, 4.062, 13.977], [1.06, 1.908, 13.294], [5.856, 0.082, 17.33], [2.047, 2.154, 11.83], [6.751, 2.519, 13.441], [1.879, 1.846, 14.892], [0.975, 7.694, 17.371], [8.025, 1.069, 11.436], [6.203, 2.198, 11.782], [4.394, 6.728, 18.866], [4.384, 8.323, 16.857], [4.907, 1.404, 19.377], [5.54, 8.999, 13.093], [9.965, 5.187, 14.449], [4.484, 4.808, 14.744], [7.162, 10.306, 12.482], [5.721, 4.658, 16.655], [6.633, 5.377, 18.243], [9.77, 4.853, 17.143], [6.419, 1.344, 14.709], [0.508, 9.332, 17.969], [8.748, 10.472, 14.338], [3.266, 5.781, 13.159]]}, "structure_after_r2SCAN": {"cell_angstrom": [10.5, 10.5, 30.0], "elements": "O Si O O O O Si O O O Si O O Si O O Si Si Si O O Si O O O Si Si O Si O O O Si O O Si Si O O Si O Si O Si O O O O Si Si O O Si O O Si O O Si O O O O O O O Si O O O Si O O O Hf O O O O O Hf O O Hf O O Hf O O O Hf O O O Hf O O O Hf O Hf O O O O O O O O O O O Hf O O Hf Hf Hf O O Hf O O Hf Hf Hf Hf Hf Hf Hf O O O Hf Hf Hf O O O O O O Hf O O Al O O O Ce O O O O O O O Al Al Al Al Al O O Ce O Ce O Ce O O Ce O O O Ce O", "tags": "010010001011001101110100101100110100100110001000000100100001011101101111112212221112112212212112212111222112122222112122222121222111111121111212111111111111111111111111111111111", "positions_angstrom": [[7.891, 5.193, 6.291], [2.724, 5.228, 11.529], [6.822, 0.282, 8.02], [1.609, 0.13, 7.971], [1.639, 2.073, 10.187], [0.536, 1.276, 5.849], [8.693, 3.921, 6.955], [8.406, 7.182, 7.992], [3.579, 8.96, 11.75], [0.491, 7.145, 7.884], [8.66, 5.012, 9.93], [7.887, 1.695, 9.794], [2.058, 3.404, 5.341], [9.74, 7.282, 8.931], [9.821, 6.141, 10.056], [6.085, 7.307, 12.08], [4.563, 2.6, 8.229], [3.165, 9.447, 10.259], [0.542, 3.764, 16.752], [7.295, 5.828, 10.198], [5.439, 8.671, 7.724], [-0.004, 10.13, 10.2], [3.94, 5.146, 5.202], [1.858, 6.798, 5.611], [2.564, 5.806, 10.036], [4.308, 0.776, 5.901], [6.326, 7.098, 10.483], [1.634, 10.01, 10.518], [6.03, 9.64, 8.874], [7.02, 7.79, 5.818], [1.156, 2.259, 16.817], [3.479, 1.89, 12.198], [7.302, 1.797, 8.287], [9.886, 8.719, 9.663], [4.41, 7.724, 5.456], [0.564, 7.515, 6.288], [8.721, 6.709, 15.259], [9.622, 7.086, 5.66], [4.414, 2.258, 5.152], [4.492, 2.795, 11.3], [8.451, 0.804, 16.571], [1.221, 1.483, 8.773], [6.127, 2.892, 8.327], [3.434, 6.524, 5.938], [0.016, 3.611, 15.197], [3.928, 3.719, 7.275], [5.436, 10.142, 5.543], [4.317, 1.161, 7.492], [8.194, 6.815, 6.411], [3.628, 3.622, 5.686], [8.135, 2.38, 7.003], [4.965, 6.671, 9.757], [0.884, 2.815, 6.27], [3.536, 6.479, 7.548], [10.242, 0.856, 9.131], [1.424, 10.497, 6.349], [8.848, 4.271, 8.515], [2.868, 0.084, 5.613], [5.616, 8.594, 6.107], [8.978, 3.977, 11.129], [0.703, 9.109, 6.03], [1.607, 4.952, 16.878], [4.144, 4.357, 11.741], [4.654, 10.15, 9.768], [10.112, 3.799, 6.181], [4.078, 2.667, 9.756], [3.498, 6.793, 9.093], [1.507, 2.741, 7.786], [6.774, 8.596, 9.913], [7.11, 6.772, 15.358], [6.084, 8.017, 15.518], [2.904, 8.275, 9.209], [8.382, 2.228, 12.931], [9.328, 8.23, 15.388], [8.827, 1.526, 22.758], [7.079, 10.91, 22.471], [8.781, 1.754, 20.559], [5.327, 10.588, 24.283], [7.078, 8.186, 22.279], [7.075, 2.936, 22.272], [8.827, 5.628, 18.748], [-0.385, 3.958, 18.135], [5.325, 7.42, 20.471], [3.576, 9.44, 23.86], [8.892, 6.935, 20.598], [6.794, 9.867, 19.069], [0.076, 9.442, 23.864], [0.076, 5.663, 22.474], [2.041, 10.351, 17.327], [3.576, 10.91, 22.469], [7.076, 4.187, 23.858], [2.863, 2.598, 14.813], [7.077, 5.661, 22.472], [1.636, 4.268, 20.024], [7.226, 8.234, 20.13], [1.828, 2.895, 24.228], [1.831, 8.146, 24.236], [3.696, 4.816, 18.725], [5.326, 6.775, 22.763], [1.798, 1.861, 20.696], [8.63, 10.902, 18.858], [0.125, 1.216, 18.782], [3.574, 5.662, 22.472], [5.323, 8.147, 24.231], [5.326, 2.895, 24.226], [1.821, 6.95, 20.617], [7.124, 1.882, 18.579], [3.573, 8.187, 22.276], [1.656, 9.474, 20.191], [3.574, 2.936, 22.272], [8.823, 2.894, 24.231], [0.076, 10.911, 22.471], [1.826, 1.526, 22.757], [0.073, 8.189, 22.282], [7.429, 7.131, 18.531], [7.102, 3.248, 20.145], [7.078, 9.439, 23.862], [4.335, 1.342, 15.069], [1.825, 10.588, 24.284], [0.073, 2.938, 22.274], [3.575, 4.187, 23.858], [8.828, 10.586, 24.287], [8.824, 8.144, 24.24], [0.05, 8.285, 20.204], [8.826, 6.777, 22.766], [0.016, 2.976, 20.043], [0.075, 4.189, 23.86], [5.328, 1.524, 22.756], [1.825, 6.777, 22.764], [5.399, 0.825, 18.694], [8.949, 9.473, 20.299], [7.202, 4.558, 18.424], [5.387, 1.792, 20.618], [1.951, 5.758, 18.643], [3.442, 8.244, 20.175], [3.694, 3.42, 20.208], [5.326, 5.335, 24.286], [4.017, 9.985, 19.423], [3.703, 10.144, 14.49], [5.466, 4.374, 20.42], [5.405, 8.149, 16.963], [8.826, 5.334, 24.288], [2.246, 11.12, 19.159], [1.824, 5.335, 24.288], [0.294, 0.529, 15.218], [0.43, 0.516, 17.01], [1.529, 4.152, 11.876], [9.696, 0.124, 11.512], [8.938, 4.294, 20.346], [9.896, 4.064, 13.015], [6.713, 9.352, 14.878], [1.487, 7.813, 16.252], [4.804, 7.69, 14.533], [0.134, 6.996, 18.587], [6.243, 4.251, 13.816], [0.655, 2.145, 13.135], [4.787, 0.581, 16.821], [1.808, 2.334, 11.831], [6.699, 2.709, 13.182], [1.16, 2.109, 14.805], [-0.147, 7.925, 16.914], [8.237, 1.104, 11.365], [6.015, 2.482, 11.616], [3.26, 7.341, 18.403], [3.234, 8.804, 16.227], [3.664, 2.049, 18.756], [5.403, 9.362, 12.697], [9.208, 5.875, 13.975], [4.612, 5.463, 13.957], [7.131, 10.45, 12.209], [4.717, 5.43, 16.178], [5.456, 5.914, 18.007], [9.31, 6.152, 16.672], [6.144, 1.526, 14.313], [-0.44, 9.486, 17.775], [8.473, 10.615, 14.618], [2.894, 6.22, 12.815]]}, "run_times": ["melt and quench of 2 cells with the learned potential PET-MAD, 64 runs (177 atoms): 2,208 to 4,843 s each on 4 vCPUs (AMD EPYC, Intel Xeon).", "r²SCAN relaxation, 127 runs (177 atoms): 506 to 12,526 s each on 16 vCPUs (AMD EPYC, Intel Xeon).", "HSE06 single point, 4 runs (177 atoms): 598 to 713 s each on 16 vCPUs (AMD EPYC).", "r²SCAN relaxation, with no result as it passed its time limit: 21,604 s on 16 vCPUs (AMD EPYC)."]}